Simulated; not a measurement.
{"formula": "Ba3Zn2Ga3", "space_group": "C2/m", "property": "electric field gradients and quadrupole couplings", "method": {"name": "r²SCAN", "program": "dft", "known_error": "In our tests on 74 crystals, 83 quadrupole couplings of various elements lay typically 10% from the measured ones, and within 25% four times in five, though small ones can be far off."}, "notes": ["The gradients are for atoms at rest. Vzz is the tensor's principal value of largest size. A coupling is the size of eQVzz/h, for the isotope's tabulated quadrupole moment Q (Stone, IAEA, INDC(NDS)-0833, 2021). A site's number counts its element's sites in the structure's order."], "caution": "Some of these results are doubtful; see the notes after them.", "values": {"sites": {"Ba1": {"Vzz_1e21_V_per_m2": 3.35, "asymmetry": 0.82, "isotope": "137Ba", "quadrupole_coupling_size_MHz": 19.1, "highest_NQR_line_MHz": 10.6}, "Ba2": {"Vzz_1e21_V_per_m2": -4.8, "asymmetry": 0.46, "isotope": "137Ba", "quadrupole_coupling_size_MHz": 27.4, "highest_NQR_line_MHz": 14.2}, "Zn": {"Vzz_1e21_V_per_m2": 7.29, "asymmetry": 0.47, "isotope": "67Zn", "quadrupole_coupling_size_MHz": 21.5, "highest_NQR_line_MHz": 6.2}, "Ga1": {"Vzz_1e21_V_per_m2": 2.74, "asymmetry": 0.33, "Vzz_axis": "at 71° to its shortest bond (to Ba)", "isotope": "69Ga", "quadrupole_coupling_size_MHz": 11.3, "highest_NQR_line_MHz": 5.77}, "Ga2": {"Vzz_1e21_V_per_m2": 3.37, "asymmetry": 0.78, "Vzz_axis": "at 76° to its shortest bond (to Zn)", "isotope": "69Ga", "quadrupole_coupling_size_MHz": 13.9, "highest_NQR_line_MHz": 7.65}}}, "structure": {"cell": {"a": 18.792, "b": 4.267, "c": 6.017, "beta": 97.12}, "sites": [["Ba", "2a", 0, 0, 0], ["Ba", "4i", 0.1462, 0, 0.5482], ["Zn", "4i", 0.2243, 0, 0.0771], ["Ga", "2d", 0, 0.5, 0.5], ["Ga", "4i", 0.3501, 0, 0.9353]], "relaxed_in": "r²SCAN", "starting_structure": "a calculated one from the Alexandria database"}, "ground_state": {"method": "r²SCAN", "program": "dft", "energy_above_hull_meV_per_atom": 83, "magnetic_order": "none"}, "notes_on_the_results": {"notes": ["By Löwdin's projections, Ga1's p orbital along the axis of Vzz holds 0.60 electrons, and the two across it 0.67 each on average; Ga2's p orbital along the axis of Vzz holds 0.85 electrons, and the two across it 0.92 each on average. These counts move charge from anions to cations, so they compare only between sites with like neighbours, and to about 0.03 electron. In our tests an imbalance of under 0.2 electron followed the gradient poorly.", "At Ba1, Ba2 and Zn, a coarser mesh of k-points may change the gradient by up to a quarter, or by 0.04 × 10²¹ V/m² where it is small.", "Where the asymmetry is near 1, Vzz's sign and axis say little."]}, "run_times": {"this_property": ["r²SCAN single point with electric field gradients, 2 runs (8 atoms): 28 s (900 k-points) and 46 s (1,920 k-points) on 16 vCPUs (Intel Xeon).", "r²SCAN single point (8 atoms, 384 k-points): 15 s on 16 vCPUs (Intel Xeon).", "Together these used 24 vCPU-minutes."]}}